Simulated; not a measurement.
{"formula": "Ca4TaN4", "space_group": "P-1", "property": "band gap", "method": {"name": "HSE06, without phonons or spin–orbit coupling, but for the values that name the coupling", "program": "dft", "known_error": "We have no test on such magnets, and in our tests on 44 magnetic insulators of 3d metals HSE06 missed the measured gap by 0.7 eV on average."}, "notes": ["Whether the gap is direct is judged in the zone of the magnetic cell, which is twice as large as the crystal's primitive cell and folds its bands.", "That is with the moments along c, and is only an estimate, since a magnet's band edges may be other states in the two methods.", "The remaining notes are on the crystal's structure and ground state.", "r²SCAN can choose the wrong magnetic order, or give one to a crystal that really has none."], "structure": {"cell": {"a": 6.036, "b": 6.044, "c": 9.164, "alpha": 72.17, "beta": 82.17, "gamma": 69.2}, "sites": [["Ca", "2i", 0.2401, 0.4537, 0.1017], ["Ca", "2i", 0.2565, 0.8832, 0.3044], ["Ca", "2i", 0.2377, 0.2637, 0.5125], ["Ca", "2i", 0.2554, 0.0336, 0.9198], ["Ta", "2i", 0.2809, 0.6512, 0.7386], ["N", "2i", 0.0256, 0.7872, 0.8766], ["N", "2i", 0.166, 0.6602, 0.5489], ["N", "2i", 0.4728, 0.3278, 0.8709], ["N", "2i", 0.4817, 0.8631, 0.7017]], "relaxed_in": "r²SCAN", "starting_structure": "a calculated one from the Open Quantum Materials Database"}, "values": {"band_gap_eV": 0.96, "gap_type": "indirect, but nearly direct", "least_direct_gap_eV": 0.97, "band_gap_with_spin_orbit_eV": 0.96}, "ground_state": {"method": "r²SCAN", "program": "dft", "energy_above_hull_meV_per_atom": 0, "band_gap_eV": 0.58, "band_gap_with_spin_orbit_eV": 0.58, "magnetic_order": "antiferromagnetic"}, "notes_on_the_results": {"notes": ["Spin–orbit coupling doesn't change the gap in r²SCAN on this structure, and so is taken not to change HSE06's.", "The remaining notes are on the crystal's structure and ground state.", "Each spin is spread over several atoms or lies between them. The spin density's absolute value adds up to 0.89 μB per formula unit, and the moments within atomic spheres, without their signs, to 0.18. The state that counts as parallel spins has a net moment of 1.00 μB per formula unit.", "Another opposed order of its spins, which wasn't relaxed, may lie as low, and would have somewhat different moments and bands."]}, "run_times": {"this_property": ["HSE06 single point with band energies (36 atoms, 16 k-points, bands at 5 k-points, spin-polarised): 1.9 min on 32 vCPUs (Intel Xeon).", "PBEsol+U single point (36 atoms, 6 k-points, spin-polarised): 39 s on 4 vCPUs (Intel Xeon).", "HSE06 single point (36 atoms, 16 k-points, spin-polarised): 12 min on 32 vCPUs (Intel Xeon).", "Together these used 7.7 vCPU-hours."]}}